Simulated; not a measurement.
{"formula": "Zr6RhPd", "space_group": "R-3", "property": "electric field gradients and quadrupole couplings", "method": {"name": "r²SCAN", "program": "our DFT code", "known_error": "In our tests on 74 crystals, 83 quadrupole couplings of various elements lay typically 10% from the measured ones, and within 25% four times in five, though small ones can be far off."}, "notes": ["The gradients are for atoms at rest. Vzz is the tensor's principal value of largest size. A coupling is the size of eQVzz/h, for the isotope's tabulated quadrupole moment Q (Stone, IAEA, INDC(NDS)-0833, 2021).", "The gradient at Pd is what is left of large parts that cancel. In our repeats of gradients over 0.3 × 10²¹ V/m² that passed our other checks, our DFT code's and VASP's sizes differed by over a quarter at 3 of 36 sites of Pd and 12 of 55 of Pt."], "caution": "Some of these results are doubtful; see the notes after them.", "values": {"sites": {"Zr": {"Vzz_1e21_V_per_m2": 13.0, "asymmetry": 0.23, "isotope": "91Zr", "quadrupole_coupling_size_MHz": 55.2, "highest_NQR_line_MHz": 16.4}, "Rh": {"Vzz_1e21_V_per_m2": 3.65, "asymmetry": 0.02}, "Pd": {"Vzz_1e21_V_per_m2": 3.63, "asymmetry": 0.01, "Vzz_axis": "along c", "isotope": "105Pd", "quadrupole_coupling_size_MHz": 58.0, "highest_NQR_line_MHz": 17.4}}}, "structure": {"cell": {"a": 7.935, "c": 8.949}, "sites": [["Zr", "18f", 0.0078, 0.2409, 0.2393], ["Rh", "3a", 0, 0, 0], ["Pd", "3b", 0, 0, 0.5]], "relaxed_in": "r²SCAN", "starting_structure": "a calculated one from the Alexandria database"}, "ground_state": {"method": "r²SCAN", "program": "our DFT code", "energy_above_hull_meV_per_atom": 95, "magnetic_order": "none"}, "notes_on_the_results": {"notes": ["By Löwdin's projections, Pd's d orbitals hold 9.16 electrons, and dxy + dx²−y² − (dxz + dyz)/2 − dz² is +0.04, with z along the axis of Vzz. These counts move charge from anions to cations, so they compare only between sites with like neighbours, and to about 0.03 electron. A positive imbalance makes Vzz more positive, but uneven p orbitals, which aren't counted, often outweigh it.", "At Zr and Rh, a coarser mesh of k-points may change the gradient by up to a quarter, or by 0.04 × 10²¹ V/m² where it is small.", "The remaining notes are on the crystal's structure and ground state.", "The crystal's relaxation began in space group P-1 with 8 atoms in the primitive cell, and ended within 0.03 Å of the higher symmetry of space group R-3."]}, "run_times": {"this_property": ["Our DFT code, r²SCAN single point with electric field gradients, 2 runs (8 atoms): 39 s (1,200 k-points) and 62 s (2,592 k-points) on 16 vCPUs (AMD EPYC).", "Our DFT code, r²SCAN single point (8 atoms, 588 k-points): 22 s on 16 vCPUs (AMD EPYC).", "Together these used 33 vCPU-minutes."]}}